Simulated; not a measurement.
{"formula": "Th2PON", "space_group": "P3m1", "property": "spin–orbit splittings at the band edges", "method": {"name": "r²SCAN with spin–orbit coupling", "program": "dft", "known_error": "In our tests on 11 semiconductors with no atom heavier than tellurium, r²SCAN's split-off energies were typically 5% under the measured ones (in Carrier and Wei, arXiv:cond-mat/0403409), while its gaps are usually too narrow, and its spin splittings have had only one test against measurement (Sakano et al., arXiv:1205.3005)."}, "notes": ["The bands, and so the gap, were made self-consistent with spin–orbit coupling, with no atom moved.", "The remaining notes are on the crystal's structure and ground state.", "The gap in r²SCAN is typically 20 to 30% too narrow, by our tests."], "structure": {"cell": {"a": 4.034, "c": 6.865}, "sites": [["Th", "1a", 0, 0, 0], ["Th", "1b", "1/3", "2/3", 0.4452], ["P", "1c", "2/3", "1/3", 0.714], ["O", "1a", 0, 0, 0.3533], ["N", "1b", "1/3", "2/3", 0.1027]], "relaxed_in": "r²SCAN", "starting_structure": "a calculated one from the Materials Project"}, "values": {"r²SCAN_gap_without_the_coupling_eV": 1.58, "r²SCAN_gap_with_the_coupling_eV": 1.5, "valence_top_at": "A", "conduction_bottom_at": "Γ", "valence_spin_splitting_meV": 0, "valence_spin_splitting_coefficient_α_eV_Å": "under 0.05", "conduction_spin_splitting_meV": 0, "conduction_spin_splitting_coefficient_α_eV_Å": "under 0.05"}, "ground_state": {"method": "r²SCAN", "program": "dft", "energy_above_hull_meV_per_atom": 0, "magnetic_order": "none"}, "notes_on_the_results": {"notes": ["Without the coupling, neither edge is a threefold level that lies clear of the other bands, so no split-off energy is given.", "Spins at the valence edge: the band's two branches lie within 1 meV of each other. Near A they have no splitting that is linear in k, or one with a coefficient under 0.05 eV Å. The fit gives about 0.020, which is too small to be resolved here.", "Spins at the conduction edge: the band's two branches lie within 1 meV of each other. Near Γ they have no splitting that is linear in k, or one with a coefficient under 0.05 eV Å. The fit gives about 0.018, which is too small to be resolved here."]}, "run_times": {"this_property": ["r²SCAN+SOC single point with band energies (5 atoms, 144 k-points, with a search for the band edges over many further k-points): 9 s on 16 vCPUs (AMD EPYC)."]}}